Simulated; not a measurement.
{"material": "amorphous SiO₂/largely crystalline HfO₂ with an oxide layer of 75% Sc and 25% Be", "family": "dipole layers between amorphous silica and largely crystalline hafnia", "design": {"dopant": "Be", "codopant": "Sc", "share": 75}, "added_cations_1e14_per_cm2": {"Be": 1.81, "Sc": 5.44}, "method": "Learned potentials made this structure. NEP89 quenched the two films, and PET-MAD relaxed them, and then, with every mass set to 25 u, melted the middle of the stack at 5000 K, held it at 3200 K for 4.5 ps, cooled it to 1400 K in 9 ps and then to 100 K, and relaxed it. r²SCAN at 500 eV (PAW, Γ point, dipole correction) then relaxed it for up to 12 steps, towards 0.12 eV/Å. Atoms tagged 0 stayed where the potentials put them, and those tagged 2 moved as one body. The undoped stacks' and crystalline oxides' values were calculated beforehand in the DFT code, with the same PAW files. A threshold shift is the vacuum step of a blank, which is the same stack with a layer of HfO₂, less this stack's.", "check_against_measurements": "This method missed its check: for six elements, differences between mean shifts were 0.32 V off, where 0.25 was allowed and predicting no change gives 0.44. That supports a large change's direction, and not its size. The other quantities are unchecked. No measured shift was compared for Be. Measured with Sc alone, in other stacks: −0.05 V for a whole film of its oxide, with fixed charge taken out (Adachi et al., ECS Transactions 11(4), 157, 2007).", "limits": "There is no silicon channel, gate metal or fixed charge, and the layer was put at the interface by hand. The potentials have no explicit long-range electrostatics. PET-MAD's energies favour large dipoles more than r²SCAN's do, so it probably exaggerates differences between layers. The slab's free faces can set its gap. The melt's height is fixed by an assumed volume for each oxide, which the added thickness mostly repeats.", "note": "This is one small glass. Its step scatters from glass to glass by 0.6 to 1.2 V, depending on the layer, so only the mean of many is a prediction. A state's shares are as the DFT code divides it among the atoms, and another division would give other shares.", "zero_of_the_shifts": "The blank only adds HfO₂ to HfO₂, which should shift nothing, yet its vacuum step lies 0.26 ± 0.05 V from that of the stack with no layer, for an unknown cause. So the zero of these shifts is unsure by about that much, and those from the blank were mostly more negative than the measured ones. This layer's mean shift is negative from the blank and positive from the stack with no layer, so the calculation doesn't show which way it moves a threshold.", "threshold_shift_of_all_cells_V": {"mean": -0.103, "standard_error": 0.061, "cells": 128, "mean_from_the_stack_with_no_layer": 0.162}, "r2SCAN": {"vacuum_step_hafnia_less_silica_eV": 0.154, "slab_gap_eV": 3.569, "highest_filled_state_shares": {"O": 0.96, "Si": 0.0, "Hf": 0.04, "Sc": 0.0, "Be": 0.0}, "lowest_empty_state_shares": {"O": 0.58, "Si": 0.39, "Hf": 0.0, "Sc": 0.01, "Be": 0.02}, "threshold_shift_V": -1.038, "largest_force_left_eV_per_angstrom": 0.117, "dopants": {"Be": {"effective_coordination_number": 2.99, "oxygen_bond_angstrom": 1.544, "share_of_its_oxygens_on_Si": 0.67, "share_of_its_oxygens_on_Hf": 0.17}, "Sc": {"effective_coordination_number": 4.68, "oxygen_bond_angstrom": 2.057, "share_of_its_oxygens_on_Si": 0.3, "share_of_its_oxygens_on_Hf": 0.7}}, "Si_O_Si_bridges": 43, "oxygens_on_one_Si": 10, "O_O_bonds": 0}, "structure_from_the_learned_potentials": {"cell_angstrom": [10.5, 10.5, 28.0], "elements": "O Si O O O O Si O O O Si O O Si O O Si Si Si O O Si O O O Si Si O Si O O O Si O O Si Si O O Si O Si O Si O O O O Si Si O O Si O O Si O O Si O O O O O O O Si O O O Si O O O Hf O O O O O Hf O O Hf O O Hf O O O Hf O O O Hf O O O Hf O Hf O O O O O O O O O O O Hf O O Hf Hf Hf O O Hf O O Hf Hf Hf Hf Hf Hf Hf O O O Hf Hf Hf O O O O O O Hf O O Sc Sc O Sc O Be O Be O O Sc O O Sc O O O Sc", "tags": "0100100010110011011101001011001101001001100010000001001000010111011011111122122211121122122121122121112221121222221121222221212221111111211112121111111111111111111", "positions_angstrom": [[7.891, 5.193, 6.166], [9.252, 1.353, 10.48], [6.822, 0.282, 7.896], [1.609, 0.13, 7.846], [1.969, 1.398, 10.089], [0.536, 1.276, 5.725], [8.693, 3.921, 6.83], [8.406, 7.182, 7.867], [3.04, 8.322, 12.041], [0.491, 7.145, 7.76], [9.53, 4.604, 9.817], [7.879, 1.783, 9.714], [2.058, 3.404, 5.216], [9.74, 7.282, 8.806], [9.728, 6.185, 9.942], [7.124, 8.846, 9.638], [4.563, 2.6, 8.105], [1.841, 8.155, 13.113], [2.276, 5.094, 13.603], [8.464, 4.381, 11.07], [5.439, 8.671, 7.599], [9.71, 8.915, 11.319], [3.94, 5.146, 5.077], [1.858, 6.798, 5.486], [3.959, 5.355, 9.928], [4.308, 0.776, 5.776], [7.146, 5.187, 11.601], [0.44, 8.644, 12.335], [6.03, 9.64, 8.75], [7.02, 7.79, 5.693], [5.567, 8.545, 11.713], [3.725, 0.125, 11.643], [7.302, 1.797, 8.162], [10.004, 8.589, 9.733], [4.41, 7.724, 5.331], [0.564, 7.515, 6.163], [6.95, 8.059, 11.04], [9.622, 7.086, 5.535], [4.414, 2.258, 5.027], [3.487, 1.444, 10.754], [9.225, 10.448, 11.243], [1.221, 1.483, 8.649], [6.127, 2.892, 8.202], [3.434, 6.524, 5.813], [6.34, 4.772, 15.664], [3.928, 3.719, 7.15], [5.436, 10.142, 5.419], [4.317, 1.161, 7.368], [8.194, 6.815, 6.287], [3.628, 3.622, 5.561], [8.135, 2.38, 6.878], [1.044, 4.139, 13.015], [0.884, 2.815, 6.145], [3.536, 6.479, 7.423], [10.198, 1.374, 9.138], [1.424, 10.497, 6.224], [8.848, 4.271, 8.391], [2.868, 0.084, 5.488], [5.616, 8.594, 5.982], [9.832, 2.296, 11.68], [0.703, 9.109, 5.906], [6.787, 6.469, 10.702], [3.136, 2.474, 11.972], [4.852, 10.092, 9.732], [10.112, 3.799, 6.057], [4.184, 2.39, 9.653], [3.733, 6.601, 9.015], [1.507, 2.741, 7.661], [3.671, 8.004, 9.693], [8.35, 8.158, 11.857], [4.141, 9.078, 11.039], [1.657, 6.568, 13.474], [1.172, 6.036, 17.359], [6.236, 8.162, 18.133], [9.984, 0.614, 21.443], [8.236, 9.998, 21.156], [6.189, 2.658, 18.567], [6.484, 9.676, 22.968], [8.235, 7.274, 20.964], [8.232, 2.025, 20.957], [7.775, 6.142, 15.18], [7.457, 5.491, 13.183], [2.622, 3.654, 18.969], [4.733, 8.528, 22.545], [9.903, 6.39, 19.203], [8.441, 3.368, 17.033], [1.233, 8.53, 22.549], [1.232, 4.752, 21.159], [2.942, 1.042, 19.321], [4.733, 9.999, 21.154], [8.233, 3.276, 22.543], [10.184, 2.39, 14.732], [8.234, 4.749, 21.157], [2.533, 4.403, 15.085], [8.044, 7.311, 18.869], [2.984, 1.983, 22.913], [2.988, 7.234, 22.921], [9.517, 5.21, 15.018], [6.483, 5.863, 21.448], [10.232, 0.672, 19.26], [2.959, 8.586, 16.412], [5.003, 2.154, 13.891], [4.731, 4.751, 21.158], [6.48, 7.235, 22.916], [6.482, 1.984, 22.911], [4.718, 4.829, 17.931], [8.174, 5.962, 17.286], [4.73, 7.276, 20.961], [6.555, 0.992, 16.057], [4.731, 2.025, 20.957], [9.98, 1.982, 22.916], [1.233, 10.0, 21.156], [2.983, 0.614, 21.442], [1.23, 7.278, 20.966], [3.661, 2.465, 16.83], [10.008, 4.86, 17.641], [8.235, 8.528, 22.547], [8.282, 1.938, 15.677], [2.982, 9.676, 22.969], [1.23, 2.027, 20.959], [4.732, 3.276, 22.543], [9.985, 9.674, 22.972], [9.981, 7.232, 22.925], [10.211, 10.132, 17.555], [9.983, 5.866, 21.451], [2.792, 4.851, 17.183], [1.232, 3.278, 22.545], [6.485, 0.612, 21.441], [2.982, 5.866, 21.45], [4.205, 2.507, 18.858], [8.617, 8.998, 18.071], [3.725, 6.752, 16.66], [3.272, 8.465, 18.513], [1.509, 2.337, 15.518], [4.623, 6.998, 18.661], [6.664, 4.357, 17.756], [6.482, 4.424, 22.971], [6.558, 5.855, 19.316], [8.986, 0.123, 16.078], [10.176, 3.669, 19.161], [4.569, 9.717, 16.193], [9.982, 4.423, 22.973], [1.062, 2.27, 18.859], [2.981, 4.424, 22.972], [0.494, 3.999, 9.964], [9.465, 3.868, 13.529], [5.936, 3.829, 13.825], [1.038, 3.589, 17.036], [1.164, 2.966, 11.436], [7.719, 2.903, 13.985], [3.625, 1.835, 13.316], [2.758, 1.268, 14.428], [4.363, 4.876, 11.405], [2.14, 8.803, 14.558], [7.367, 8.025, 15.361], [4.586, 1.136, 15.641], [1.078, 1.092, 17.011], [3.659, 4.998, 12.763], [1.444, 7.37, 18.894], [1.055, 8.728, 17.33], [2.92, 6.078, 19.348], [5.811, 4.275, 11.69], [6.921, 9.437, 16.604]]}, "structure_after_r2SCAN": {"cell_angstrom": [10.5, 10.5, 28.0], "elements": "O Si O O O O Si O O O Si O O Si O O Si Si Si O O Si O O O Si Si O Si O O O Si O O Si Si O O Si O Si O Si O O O O Si Si O O Si O O Si O O Si O O O O O O O Si O O O Si O O O Hf O O O O O Hf O O Hf O O Hf O O O Hf O O O Hf O O O Hf O Hf O O O O O O O O O O O Hf O O Hf Hf Hf O O Hf O O Hf Hf Hf Hf Hf Hf Hf O O O Hf Hf Hf O O O O O O Hf O O Sc Sc O Sc O Be O Be O O Sc O O Sc O O O Sc", "tags": "0100100010110011011101001011001101001001100010000001001000010111011011111122122211121122122121122121112221121222221121222221212221111111211112121111111111111111111", "positions_angstrom": [[7.891, 5.193, 6.166], [9.203, 1.35, 10.449], [6.822, 0.282, 7.896], [1.609, 0.13, 7.846], [1.936, 1.407, 10.1], [0.536, 1.276, 5.725], [8.693, 3.921, 6.83], [8.406, 7.182, 7.867], [2.941, 8.509, 11.971], [0.491, 7.145, 7.76], [9.47, 4.614, 9.84], [7.856, 1.839, 9.694], [2.058, 3.404, 5.216], [9.74, 7.282, 8.806], [9.746, 6.187, 9.944], [7.12, 8.87, 9.634], [4.563, 2.6, 8.105], [1.724, 8.314, 13.016], [2.11, 5.234, 13.546], [8.346, 4.449, 11.061], [5.439, 8.671, 7.599], [9.592, 8.939, 11.255], [3.94, 5.146, 5.077], [1.858, 6.798, 5.486], [3.694, 5.332, 9.921], [4.308, 0.776, 5.776], [6.96, 5.229, 11.487], [0.342, 8.751, 12.229], [6.03, 9.64, 8.75], [7.02, 7.79, 5.693], [5.519, 8.564, 11.695], [3.798, 0.256, 11.628], [7.302, 1.797, 8.162], [9.948, 8.615, 9.684], [4.41, 7.724, 5.331], [0.564, 7.515, 6.163], [6.878, 8.047, 10.999], [9.622, 7.086, 5.535], [4.414, 2.258, 5.027], [3.442, 1.542, 10.757], [9.04, 10.44, 11.171], [1.221, 1.483, 8.649], [6.127, 2.892, 8.202], [3.434, 6.524, 5.813], [5.904, 5.028, 15.488], [3.928, 3.719, 7.15], [5.436, 10.142, 5.419], [4.317, 1.161, 7.368], [8.194, 6.815, 6.287], [3.628, 3.622, 5.561], [8.135, 2.38, 6.878], [0.867, 4.303, 12.938], [0.884, 2.815, 6.145], [3.536, 6.479, 7.423], [10.186, 1.341, 9.126], [1.424, 10.497, 6.224], [8.848, 4.271, 8.391], [2.868, 0.084, 5.488], [5.616, 8.594, 5.982], [9.723, 2.273, 11.666], [0.703, 9.109, 5.906], [6.67, 6.494, 10.534], [3.07, 2.654, 11.88], [4.832, 10.094, 9.698], [10.112, 3.799, 6.057], [4.154, 2.425, 9.631], [3.635, 6.606, 9.023], [1.507, 2.741, 7.661], [3.667, 8.004, 9.696], [8.288, 8.102, 11.802], [4.124, 9.17, 11.016], [1.58, 6.727, 13.355], [0.647, 6.317, 17.191], [5.748, 8.375, 17.963], [9.431, 0.84, 21.265], [7.684, 10.224, 20.978], [5.668, 2.858, 18.369], [5.932, 9.902, 22.79], [7.682, 7.5, 20.786], [7.679, 2.25, 20.778], [7.377, 6.371, 15.044], [7.16, 5.677, 13.043], [2.11, 3.878, 18.841], [4.181, 8.754, 22.367], [9.387, 6.616, 19.033], [7.943, 3.583, 16.837], [0.68, 8.756, 22.371], [0.68, 4.977, 20.98], [2.403, 1.269, 19.157], [4.18, 10.225, 20.975], [7.68, 3.501, 22.364], [9.84, 2.633, 14.656], [7.681, 4.975, 20.978], [2.25, 4.613, 15.045], [7.543, 7.532, 18.703], [2.432, 2.209, 22.734], [2.435, 7.46, 22.743], [9.148, 5.44, 14.97], [5.931, 6.089, 21.269], [9.686, 0.91, 19.075], [2.548, 8.847, 16.348], [4.732, 2.369, 13.898], [4.178, 4.976, 20.979], [5.928, 7.461, 22.738], [5.93, 2.209, 22.732], [4.226, 5.014, 17.752], [7.673, 6.182, 17.125], [4.177, 7.501, 20.783], [6.176, 1.193, 15.961], [4.178, 2.25, 20.778], [9.427, 2.208, 22.737], [0.68, 10.226, 20.978], [2.43, 0.84, 21.263], [0.677, 7.503, 20.788], [3.136, 2.561, 16.706], [9.511, 5.093, 17.438], [7.682, 8.753, 22.369], [7.884, 2.139, 15.498], [2.429, 9.902, 22.791], [0.677, 2.253, 20.781], [4.179, 3.501, 22.364], [9.432, 9.9, 22.794], [9.428, 7.458, 22.746], [9.726, 10.353, 17.385], [9.43, 6.091, 21.272], [2.27, 5.142, 17.127], [0.679, 3.503, 22.366], [5.932, 0.838, 21.263], [2.429, 6.091, 21.271], [3.686, 2.729, 18.719], [8.13, 9.222, 17.908], [3.258, 7.014, 16.554], [2.817, 8.718, 18.416], [1.187, 2.539, 15.446], [4.148, 7.23, 18.536], [6.165, 4.563, 17.588], [5.93, 4.649, 22.792], [6.038, 6.078, 19.142], [8.586, 0.312, 15.856], [9.638, 3.897, 18.954], [4.204, 9.918, 16.102], [9.43, 4.648, 22.794], [0.528, 2.498, 18.705], [2.429, 4.649, 22.794], [0.407, 3.957, 9.994], [9.191, 4.102, 13.49], [5.568, 4.077, 13.709], [0.586, 3.842, 16.877], [1.034, 2.964, 11.505], [7.403, 3.149, 13.827], [3.396, 2.085, 13.283], [2.392, 1.517, 14.24], [4.147, 4.849, 11.353], [1.894, 9.025, 14.433], [6.952, 8.234, 15.19], [4.225, 1.324, 15.575], [0.604, 1.308, 16.875], [3.553, 5.064, 12.782], [0.912, 7.626, 18.733], [0.603, 8.982, 17.174], [2.393, 6.305, 19.138], [5.629, 4.318, 11.537], [6.487, 9.649, 16.452]]}, "run_times": ["melt and quench of 2 cells with the learned potential PET-MAD, 64 runs (163 atoms): 2,626 to 5,977 s each on 4 vCPUs (AMD EPYC, Intel Xeon).", "r²SCAN relaxation, 128 runs (163 atoms): 97 to 1,027 s each on 16 vCPUs (AMD EPYC, Intel Xeon).", "HSE06 single point, 4 runs (163 atoms): 608 to 987 s each on 16 vCPUs (AMD EPYC, Intel Xeon)."]}